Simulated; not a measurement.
{"formula": "GdPdAl", "space_group": "Pnma", "property": "Mössbauer parameters", "of": {"nucleus": "155Gd"}, "method": {"name": "r²SCAN", "program": "dft", "known_error": "In our tests its isomer shifts missed 17 measured ones by 0.02 mm/s on average, of a range of 0.7."}, "notes": ["The parameters are for atoms at rest. Velocities are for the γ ray of 86.5 keV. The coupling is eQVzz, for the ground level's tabulated quadrupole moment Q of +1270 mb (Stone, IAEA, INDC(NDS)-0833, 2021).", "The isomer shift is against a source in SmPd₃, from the density at the nucleus by a straight line that is fitted to the measured shifts of 17 sites. Thirteen of those sites are in closely related silicides, and none is in an oxide. In our tests on three metals, Vzz was 0.4 to 1.6 times the measured one.", "Spin–orbit coupling is left out, which can move the gradients at and beside Gd. In our tests it moved some heavy elements' by next to nothing, and Bi's in Bi₂Se₃ by over half.", "The gradients are those of the magnetic state, whose order, uneven filling of the orbitals or slight distortion can give a site a gradient or an asymmetry that the structure's symmetry forbids.", "The remaining notes are on the crystal's structure and ground state.", "r²SCAN can choose the wrong magnetic order in a metal."], "caution": "The crystal's structure or ground state is in some doubt; see the notes after the results.", "structure": {"cell": {"a": 7.002, "b": 4.456, "c": 7.753}, "sites": [["Gd", "4c", 0.0349, 0.25, 0.179], ["Pd", "4c", 0.2759, 0.25, 0.8827], ["Al", "4c", 0.1417, 0.25, 0.5635]], "relaxed_in": "r²SCAN", "starting_structure": "a calculated one from the Open Quantum Materials Database"}, "values": {"sites": {"Gd": {"isomer_shift_mm_per_s": 0.26, "quadrupole_coupling_mm_per_s": 4.74, "Vzz_1e21_V_per_m2": 10.8, "asymmetry": 0.03, "Vzz_axis": "at 19° to its shortest bond (to Pd)"}}}, "ground_state": {"method": "r²SCAN", "program": "dft", "energy_above_hull_meV_per_atom": 0, "magnetic_order": "antiferromagnetic"}, "notes_on_the_results": {"notes": ["No hyperfine field is given, since in our tests at Eu and Gd its contact part was 3 to 8 times the whole measured field.", "The remaining notes are on the crystal's structure and ground state.", "In its magnetic order, a distortion strains the crystal by up to 0.3%, which is averaged out in the structure that is given."]}, "run_times": {"this_property": ["r²SCAN single point with electric field gradients, 2 runs (24 atoms, spin-polarised): 2.0 min (200 k-points) and 3.1 min (420 k-points) on 16 vCPUs (AMD EPYC)."]}}